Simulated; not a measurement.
{"formula": "FeSnSbO6", "space_group": "P4_2nm", "property": "lattice thermal conductivity", "of": {"temperature_K": 300}, "method": {"name": "the phonons' Boltzmann equation with three-phonon, four-phonon and isotope scattering but none by spins, and wave-like tunnelling between branches, on forces from r²SCAN+U", "program": "The DFT code, phono3py 4.13 and FourPhonon 1.3, with our own scripts for the force constants", "known_error": "In our test of r²SCAN near 300 K on 44 crystals that are bonded in three dimensions, it lay typically 13% above single crystals' measured values and 50% above polycrystals', and one in ten was off by a factor of 2. None of those was a metal or a magnet, or held hydrogen."}, "notes": ["The conductivity is a mean over directions, for the perfect lattice as it is at 0 K, whether or not that survives to this temperature.", "The force constants were fitted to the forces in 40 randomly displaced supercells, with Born charges found by perturbation theory with PBEsol+U, on the crystal as relaxed in that, with a U of 3.5 eV on Fe.", "The strongest bonds set the cubic forces' share, which says little of a loosely held atom.", "The carriers' medians are weighted by the heat that each mode carries, and that of the free path needn't be the product of the other two. These medians follow whichever modes still carry the heat, so more scattering can raise them.", "Branches are counted from the lowest at each wavevector.", "The phonons' mesh has 405 wavevectors, and a listed mode's share of the heat is that of all its equivalent wavevectors together. The modes nearest Γ also stand for the longer waves that the mesh misses, so their shares, and those of the lowest frequencies, depend on the mesh.", "Tunnelling between branches is in the conductivity, and is left out of the shares of the heat and of the medians.", "The crystal is taken as perfectly ordered, and any mixing of its elements on one kind of site, as in a solid solution, would usually lower the conductivity, and greatly if their masses differ widely.", "The heat capacity and the diffusivity too are the vibrations' alone.", "Wavevectors q are in the reciprocal axes of the conventional cell.", "The values leave out spin–orbit coupling.", "The remaining notes are on the crystal's structure and ground state.", "In our tests on oxides, the gap in r²SCAN with a U missed measured ones by 0.5 eV on average, and was about as often too wide as too narrow.", "r²SCAN+U can choose the wrong magnetic order, or give one to a crystal that really has none."], "values": {"conductivity_W_per_m_K": 24, "conductivity_by_axis_W_per_m_K": {"a": 23, "b": 23, "c": 26}, "isotopically_pure_conductivity_W_per_m_K": 24, "conductivity_in_100_nm_grains_W_per_m_K": 12, "conductivity_by_axis_within_one_100_nm_grain_W_per_m_K": {"a": 12, "b": 12, "c": 13}, "frequency_below_which_heat_is_carried_in_100_nm_grains_cm-1": {"50%": 114, "90%": 257}, "percent_of_heat_by_the_lowest_three_branches_in_100_nm_grains": 53, "lattice_thermal_diffusivity_mm2_per_s": 8.9, "isochoric_heat_capacity_MJ_per_m3_K": 2.67, "heat_carriers": {"median_free_path_nm": 86, "median_speed_km_per_s": 3.7, "median_lifetime_ps": 18, "percent_of_heat_capacity_that_carries_half_the_heat": 1.1}, "frequency_below_which_heat_is_carried_cm-1": {"50%": 84, "90%": 198}, "percent_of_heat_by_frequency_cm-1": {"0 to 50": 19, "50 to 100": 41, "100 to 150": 23, "150 to 200": 7, "200 to 250": 4, "250 to 300": 3, "over 300": 3}, "percent_of_heat_by_branch": {"1": 32, "2": 19, "3": 20, "4": 4, "5": 5, "6": 1, "7 to 54": 18}, "modes_that_carry_the_most_heat": [{"branch": 3, "at": "q = (1/9, 0, 1/5)", "equivalent_wavevectors": 8, "frequency_cm-1": 78, "speed_km_per_s": 7.3, "lifetime_ps": 32, "percent_of_heat": 4.7}, {"branch": 1, "at": "q = (1/9, 0, 0)", "equivalent_wavevectors": 4, "frequency_cm-1": 32, "speed_km_per_s": 3.9, "lifetime_ps": 170, "percent_of_heat": 4.3}, {"branch": 3, "at": "q = (1/9, 0, 0)", "equivalent_wavevectors": 4, "frequency_cm-1": 50, "speed_km_per_s": 6.3, "lifetime_ps": 56, "percent_of_heat": 3.7}, {"branch": 1, "at": "q = (1/9, 0, 1/5)", "equivalent_wavevectors": 8, "frequency_cm-1": 40, "speed_km_per_s": 3.8, "lifetime_ps": 90, "percent_of_heat": 3.4}, {"branch": 3, "at": "q = (0, 0, 1/5)", "equivalent_wavevectors": 2, "frequency_cm-1": 59, "speed_km_per_s": 8.1, "lifetime_ps": 71, "percent_of_heat": 3.3}, {"branch": 1, "at": "q = (1/9, 1/9, 1/5)", "equivalent_wavevectors": 8, "frequency_cm-1": 41, "speed_km_per_s": 3.2, "lifetime_ps": 93, "percent_of_heat": 2.4}, {"branch": 1, "at": "q = (0, 0, 1/5)", "equivalent_wavevectors": 2, "frequency_cm-1": 29, "speed_km_per_s": 4.0, "lifetime_ps": 180, "percent_of_heat": 2.0}, {"branch": 2, "at": "q = (0, 0, 1/5)", "equivalent_wavevectors": 2, "frequency_cm-1": 29, "speed_km_per_s": 4.0, "lifetime_ps": 180, "percent_of_heat": 2.0}], "heat_capacity_weighted_anharmonic_linewidth_percent_of_frequency": 1.0, "cubic_forces_at_classical_thermal_displacements_percent_of_harmonic": 13, "four_phonon_percent_of_heat_carrying_phonons_scattering": 3, "tunnelling_percent_of_conductivity": 2}, "structure": {"cell": {"a": 4.686, "c": 9.366}, "sites": [["Fe", "2a", 0, 0, 0], ["Sn", "2a", 0, 0, 0.3321], ["Sb", "2a", 0, 0, 0.666], ["O", "4c", 0.19, 0.19, 0.8298], ["O", "4c", 0.1994, 0.1994, 0.1641], ["O", "4c", 0.195, 0.195, 0.5045]], "relaxed_in": "r²SCAN+U (U = 2.5 eV on Fe)", "starting_structure": "a guess, made by putting other elements into another crystal's structure, and relaxing or resizing it with learned potentials"}, "ground_state": {"method": "r²SCAN+U", "program": "dft", "energy_above_hull_meV_per_atom": 0, "magnetic_order": "antiferromagnetic"}, "notes_on_the_results": {"notes": ["The forces are those of the antiferromagnetic state that was calculated, at 0 K. Its spins then have less symmetry than the crystal, so the fit averages the force constants over their domains, and misses the harmonic forces by 0.8%. Heat that the spins carry is left out, and so is their scattering of phonons. That scattering would lower the lattice's part, above all where the spins are disordered. In our test at 300 K, MnF₂, MnO and MnTe, and NiO and Fe₂O₃ with a U, came out at 0.7 to 1.4 times their measured conductivities, but Cr₂O₃ at 3.4 times.", "The conductivity would be 3% higher without four-phonon scattering, and 1% higher in the relaxation-time approximation.", "Our own correction for the longest sound waves, which phono3py's mesh samples poorly, gives 14% of the conductivity.", "The grains' walls are taken to scatter every phonon. The conductivity in grains includes 0.45 W/(m K) of tunnelling, which was calculated again with the walls' scattering added to the modes' widths. The values by axis within one grain include tunnelling.", "By the fitted force constants, the lowest optical mode at Γ is 111 cm⁻¹, moving the atoms mostly perpendicular to c, with 55% of its kinetic energy on Sn and 36% on Sb; and the lowest mode of the waves that double the cell, at Z, is 67 cm⁻¹, moving the atoms mostly perpendicular to c, with 36% of its kinetic energy on Sn, 32% on Sb, 19% on O and 13% on Fe. A mode can be low because its atoms are heavy, so these shares needn't show which atom is held most loosely.", "A separate calculation of its harmonic spectrum, by frozen waves, found no imaginary mode at its own wavevectors."]}, "run_times": {"this_property": ["Drawing of randomly displaced supercells: 3 s on 4 vCPUs (AMD EPYC).", "r²SCAN+U single point, 44 runs (spin-polarised): from 22 s (180 atoms, 1 k-point) to 97 s (180 atoms, 4 k-points) on 16 vCPUs, summing to 33 min.", "PBEsol+U single point (36 atoms, 24 k-points, spin-polarised): 31 s on 4 vCPUs (AMD EPYC).", "PBEsol+U single point (36 atoms, 90 k-points, spin-polarised): 46 s on 16 vCPUs (AMD EPYC).", "PBEsol+U relaxation (36 atoms, 24 k-points, spin-polarised, 6 steps): 32 s on 16 vCPUs (AMD EPYC).", "PBEsol+U single point with band energies, 2 runs (36 atoms, 90 k-points, spin-polarised): 34 s (bands at 5 k-points) and 78 s (bands at 66 k-points) on 16 vCPUs (AMD EPYC).", "PBEsol+U DFPT permittivity and Born charges with their ground state (36 atoms, 32 k-points, further k-points of its own for the field's response, spin-polarised): 1.8 min on 16 vCPUs (AMD EPYC).", "phono3py and FourPhonon, phonon Boltzmann transport with three-phonon scattering and randomly sampled four-phonon processes, after a fit of force constants to given forces (18 atoms, 405 three-phonon q-points): 3.4 min on 16 vCPUs (AMD EPYC).", "Together these used 11 vCPU-hours."]}}